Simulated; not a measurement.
{"formula": "ScHf2Co3", "space_group": "P4/mmm", "property": "relaxed structure and formation energy", "method": {"name": "r²SCAN", "program": "dft", "known_error": "On magnetic metals in our tests, it missed measured formation enthalpies by 0.08 eV per atom and volumes by 2% on average. Its competing phases and elements may have used any of our builds. Put on one zero, their energies agreed within 0.13 meV per atom in nine of ten, but about one magnetic run in fifty ended in another state."}, "notes": ["A learned potential took the relaxation's first steps, and DFT finished it. No distortion of lower symmetry was looked for, except any that an order of spins or orbitals brings, so the crystal may be unstable against one.", "The values with spin–orbit coupling rest on a further run, with no atom moved and the spins started along c. All the others leave it out.", "The hull is built from a list of measured and predicted phases of these elements, in the same method. Most of those were relaxed by a learned potential and then loosely by DFT, which in a few left the potential's cell as it was.", "In our tests the cohesive energies of 22 transition metals missed by 0.4 eV per atom on average, and a compound carries its elements' errors in proportion.", "The states at the Fermi level are averaged over about 0.1 eV.", "A label such as Co1 counts that element's sites, in the structure's order.", "The formation energy is relative to hcp Sc (ferromagnetic in r²SCAN, unlike the real metal; the moments lower that metal by about 40 meV per Sc atom), hcp Hf and ferromagnetic fcc Co (lower in r²SCAN than its usual form).", "r²SCAN puts the magnetic metals Cr, Fe and Co too low in energy beside many of their compounds, so one that has been made can seem unstable, most of all where that element is among its competing phases. In our tests, the formation energies of CoSb, Co₂P, Zr₂Co, HfCo₂, FeGe, FeSi and Cr₃Si lay about 0.1 to 0.2 eV per atom above measured ones, but those of Pt's alloys with Cr or Fe (CrPt₃, FePt, FePt₃ and Fe₃Pt) lay about as far below.", "r²SCAN can give a metal moments that are too large, or that the real one lacks, and can choose the wrong order."], "values": {"formation_energy_eV_per_atom": -0.4, "energy_above_hull_meV_per_atom": 0, "cohesive_energy_eV_per_atom": 5.55, "band_gap_eV": 0.0, "states_at_fermi_level_per_eV_per_atom": 0.36, "unenhanced_sommerfeld_coefficient_mJ_per_K2_per_mol_of_atoms": 0.84, "density_g_per_cm3": 10.13, "volume_Å3_per_atom": 15.81, "magnetic_order": "ferromagnetic", "kind_of_order_is_decided_in_this_method": true, "net_moment_μB_per_formula_unit": 2.14, "formation_energy_with_spin_orbit_eV_per_atom": -0.407, "band_gap_with_spin_orbit_eV": 0.0, "states_at_fermi_level_with_spin_orbit_per_eV_per_atom": 0.36, "dimensions_of_bonding": 3, "is_polar": false, "nearest_neighbours_Å": {"Hf–Co": 2.68, "Sc–Co": 2.79}, "neighbours": {"Sc": "8 Co at 2.79 Å, 2 Hf at 3.15 Å and 4 Sc at 3.16 Å", "Hf": "8 Co (4 at 2.68 and 4 at 2.75 Å), 1 Sc at 3.15 Å and 5 Hf (4 at 3.16 and 1 at 3.20 Å)", "Co1": "8 Hf at 2.75 Å and 6 Co (2 at 3.09 and 4 at 3.16 Å)", "Co2": "4 Hf at 2.68 Å, 4 Sc at 2.79 Å and 5 Co (1 at 3.09 and 4 at 3.16 Å)"}, "lowest_mixture_of_other_formulas": [{"formula": "ScHf3Co4", "space_group": "Pmmm", "share_of_atoms": 0.667, "formation_energy_eV_per_atom": -0.405, "structure_is_from": "Alexandria"}, {"formula": "ScHfCo2", "space_group": "P4/mmm", "share_of_atoms": 0.333, "formation_energy_eV_per_atom": -0.387, "structure_is_from": "Alexandria"}], "energy_above_that_mixture_meV_per_atom": -1}, "structure": {"cell": {"a": 3.16, "c": 9.502}, "sites": [["Sc", "1a", 0, 0, 0], ["Hf", "2g", 0, 0, 0.3317], ["Co", "1d", 0.5, 0.5, 0.5], ["Co", "2h", 0.5, 0.5, 0.1752]], "relaxed_in": "r²SCAN", "before_relaxation": {"source": "a calculated one from the Alexandria database", "space_group": "P4/mmm", "cell": {"a": 3.143, "c": 9.451}, "sites": [["Sc", "1a", 0, 0, 0], ["Hf", "2g", 0, 0, 0.3318], ["Co", "1d", 0.5, 0.5, 0.5], ["Co", "2h", 0.5, 0.5, 0.176]]}}, "notes_on_the_results": {"notes": ["Another structure of this formula, one from Alexandria in space group P-3m1, lies 3 meV per atom above the crystal, which counts as a tie, and has nearly the same volume.", "The relaxed crystal is itself among the listed phases, one from Alexandria."]}, "run_times": {"relaxation_and_ground_state": ["The learned potential PET-OMat, first guess at the structure, which DFT may not use (6 atoms): 8 s on 4 vCPUs (AMD EPYC).", "r²SCAN single point, 17 runs: from 10 s (6 atoms, 100 k-points, spin-polarised) to 37 s (12 atoms, 324 k-points, spin-polarised, light settings) on 4 vCPUs (AMD EPYC), summing to 6.1 min.", "r²SCAN single point, 5 runs (spin-polarised, light settings): from 14 s (12 atoms, 300 k-points) to 45 s (24 atoms, 192 k-points) on 16 vCPUs (AMD EPYC), summing to 1.8 min.", "r²SCAN relaxation, 5 runs (spin-polarised): from 10 s (6 atoms, 392 k-points, 7 steps) to 24 s (12 atoms, 192 k-points, 5 steps) on 16 vCPUs (AMD EPYC), summing to 74 s.", "r²SCAN single point with band energies (6 atoms, 968 k-points, bands at 234 k-points, spin-polarised): 12 s on 16 vCPUs (AMD EPYC).", "r²SCAN single point with density of states (6 atoms, 243 k-points, 1,944-point k-mesh for the density of states, spin-polarised): 26 s on 4 vCPUs (AMD EPYC).", "r²SCAN+SOC single point with density of states (6 atoms, 243 k-points, 1,944-point k-mesh for the density of states): 23 s on 16 vCPUs (AMD EPYC).", "Together these used 85 vCPU-minutes."]}}